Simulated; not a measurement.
{"formula": "Li2CeSbS4", "space_group": "Imma", "property": "effective masses", "method": {"name": "r²SCAN without spin–orbit coupling or phonons, as the bare bands' conductivity masses, averaged over each edge's carriers at 300 K", "program": "The DFT code and BoltzTraP2 26.3.1", "known_error": "We have no test on magnets or on bands as narrow as its holes', whose masses depend strongly on the functional, and whose real carriers often hop as small polarons."}, "notes": ["A carrier's mass is the harmonic mean over directions.", "The distance to the next band is the least at one k-point, among the states within 0.1 eV of the edge.", "A density-of-states mass is that of one band with both spins which would hold as many carriers.", "Spin–orbit coupling on its heavy atoms can change the masses markedly.", "The moments are held in their order, which a real crystal may have lost at 300 K. Another order, even of nearly the same energy, can halve or double a heavy mass.", "Values are capped at 50 mₑ. A heavier mass is only rough, and the interpolation's noise can make it far too light.", "Coordinates of k are in the reciprocal axes of the conventional cell.", "The remaining notes are on the crystal's structure and ground state.", "r²SCAN leaves the 4f electron of trivalent Ce at the Fermi level, which can make an insulator a metal. A partly filled 4f shell has several states in r²SCAN, and a calculation can end in one that is up to 0.1 eV per atom above the lowest.", "Beside the open 4f shell of trivalent Ce, Eu or Yb, the gap in r²SCAN usually opens at the 4f levels, and was 4 to 8 times too narrow in our tests on five oxides.", "r²SCAN can choose the wrong magnetic order, or give one to a crystal that really has none."], "caution": "Some of these results are doubtful; see the notes after them.", "structure": {"cell": {"a": 7.782, "b": 8.017, "c": 11.153}, "sites": [["Li", "4a", 0, 0, 0], ["Li", "4c", 0.25, 0.25, 0.25], ["Ce", "4b", 0, 0, 0.5], ["Sb", "4d", 0.25, 0.25, 0.75], ["S", "8h", 0, 0.003, 0.7547], ["S", "8i", 0.2427, 0.25, 0.9979]], "relaxed_in": "r²SCAN", "starting_structure": "a calculated one from the Alexandria database"}, "values": {"electron_mass_mₑ": 0.79, "electron_masses_by_direction_mₑ": {"along a": 0.43, "along c": 1.1, "along b": 1.9}, "electron_density_of_states_mass_mₑ": 1.5, "effective_density_of_conduction_states_at_300_K_per_cm3": 4.8e+19, "conduction_bottom_at": "zone-boundary point k = (0, 0.5, 0.5)", "distance_to_the_next_conduction_band_of_its_spin_eV": 0.0, "distance_to_the_conduction_bottom_of_the_other_spin_eV": 0.06, "hole_mass_mₑ": 39, "hole_masses_by_direction_mₑ": {"along b": 16, "along a": "over 50", "along c": "over 50"}, "hole_density_of_states_mass_mₑ": 14, "effective_density_of_valence_states_at_300_K_per_cm3": 1.4e+21, "valence_top_at": "zone-boundary point k = (0, 0, 1)", "distance_to_the_next_valence_band_of_its_spin_eV": 0.0, "distance_to_the_valence_top_of_the_other_spin_eV": 1.01}, "ground_state": {"method": "r²SCAN", "program": "dft", "energy_above_hull_meV_per_atom": 57, "magnetic_order": "ferromagnetic", "kind_of_order_is_decided_in_this_method": false}, "notes_on_the_results": {"notes": ["Holes, whose edge lies at the zone-boundary point k = (0, 0, 1): 16.5 mₑ along b, 100 along a and 170 along c, with a harmonic mean of 39.5. Their density-of-states mass, that of one band with both spins which would hold as many carriers as all their valleys do, is 14.3 mₑ. At the edge's own wavevector, the next band of its spin lies 0.10 eV lower. Among the states within 0.1 eV of the edge, that vertical distance falls to zero. The other spin's edge lies about 1.01 eV lower.", "The gap of these bands, 0.69 eV, is well under HSE06's, 2.09, so their edges may be other states than the real ones, or have other shapes.", "The conduction band may be cerium's 4f, which r²SCAN misplaces.", "The remaining notes are on the crystal's structure and ground state.", "The magnetic order is undecided, since the lowest states are too close to rank with confidence."]}, "run_times": {"this_property": ["r²SCAN single point with band energies, 7 runs (16 atoms, 128 k-points, spin-polarised): from 59 s (bands at 195 k-points) to 4.6 min (bands at 255 k-points) on 16 vCPUs, summing to 20 min.", "BoltzTraP2, band interpolation and Boltzmann transport (16 atoms, 13 bands, 592 irreducible k-points): 14 s on 4 vCPUs (AMD EPYC).", "Together these used 5.2 vCPU-hours."]}}